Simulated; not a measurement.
{"formula": "SrCoSi", "space_group": "P4/nmm", "property": "plasma frequency and Fermi velocity", "method": {"name": "r²SCAN+rVV10", "program": "The DFT code and BoltzTraP2 26.3.1", "known_error": "In our tests on 28 metals, its plasma frequencies missed the measured ones by 13% in the median and were mostly too high, most of all in the magnets Fe and FeSn, at 1.7 and 2.6 times the measured."}, "notes": ["BoltzTraP2 interpolated the bands from 147 irreducible k-points. The sums over the Fermi surface are at 300 K, without spin–orbit coupling. The plasma frequency is Drude's, unscreened. All electrons are taken to have one mean free path λ, which isn't calculated. Correlations that make electrons heavier are left out."], "values": {"plasma_frequency_eV": 3.34, "rms_fermi_velocity_1e5_m_per_s": 4.57, "resistivity_times_mean_free_path_1e-16_ohm_m2": 20.6, "lowest_plasma_frequency_eV": 3.19, "highest_plasma_frequency_eV": 3.62, "resistivity_times_mean_free_path_along_best_axis_1e-16_ohm_m2": 18.5, "resistivity_times_mean_free_path_along_worst_axis_1e-16_ohm_m2": 21.9}, "structure": {"origin_choice": 2, "cell": {"a": 3.88, "c": 8.962}, "sites": [["Sr", "2c", 0.25, 0.25, 0.3017], ["Co", "2a", 0.75, 0.25, 0], ["Si", "2c", 0.25, 0.25, 0.8749]], "relaxed_in": "r²SCAN+rVV10", "starting_structure": "a calculated one, made by putting other elements into a structure from the Materials Project or the Crystallography Open Database and relaxing it with the learned potential PET-OMat"}, "ground_state": {"method": "r²SCAN+rVV10", "program": "dft", "energy_above_hull_meV_per_atom": 0, "magnetic_order": "none"}, "notes_on_the_results": {"notes": ["The plasma frequency is 3.19 eV in the ab plane and 3.62 along c, with a root mean square of 3.34. On their own k-mesh, these sums have 0.46 states per eV and atom at the Fermi level.", "The resistivity times λ is 21.9 × 10⁻¹⁶ Ω m² in the ab plane and 18.5 along c, with a harmonic mean of 20.6."]}, "run_times": {"this_property": ["r²SCAN+rVV10 single point with band energies, 2 runs (6 atoms, 294 k-points): 16 s (bands at 72 k-points) and 16 s (bands at 147 k-points) on 4 vCPUs (AMD EPYC).", "r²SCAN+rVV10 single point with band energies (6 atoms, 294 k-points, bands at 320 k-points): 9 s on 16 vCPUs (AMD EPYC).", "BoltzTraP2, band interpolation and Boltzmann transport, 2 runs (6 atoms, 5 bands): 4 s (72 irreducible k-points) and 4 s (147 irreducible k-points) on 4 vCPUs (AMD EPYC).", "Together these used 5.1 vCPU-minutes."]}}